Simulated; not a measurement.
{"formula": "Sn3GeO5", "space_group": "P2_1", "property": "refractive index and optical absorption", "method": {"name": "r²SCAN by independent particles, moved to HSE06's gap, without excitons, local fields, phonons or spin–orbit coupling", "program": "dft", "known_error": "In our tests on 54 crystals with direct gaps over 1.2 eV, it missed the refractive index measured below the gap by 3% on average, while Abbe numbers were about a quarter too high, and absorption near the edge was often only half the measured."}, "notes": ["The onsets share the error of HSE06's gap. In our tests on 31 oxides and halides of Zn, Cd, Ga, In, Ge, Sn or Sb, HSE06's gap was nearly always narrower than the measured one, by 0.55 eV on average.", "Coordinates of k are in the reciprocal axes of the conventional cell.", "The remaining notes are on the crystal's structure and ground state.", "The gap in r²SCAN is typically 20 to 30% too narrow, by our tests."], "values": {"refractive_index_at_long_wavelengths": 2.31, "electronic_permittivity": 5.33, "refractive_index_at_589_nm": 2.49, "refractive_index_at_589_nm_by_polarisation": {"along b": 2.46, "at 7° from c": 2.49, "nearly perpendicular to the bc plane": 2.53}, "birefringence_at_long_wavelengths": 0.046, "birefringence_at_589_nm": 0.073, "abbe_number": null, "onset_of_direct_absorption_at_1_per_μm_eV": 2.84, "onset_above_band_gap_eV": 0.51, "onset_of_direct_absorption_at_10_per_μm_eV": 3.08, "direct_absorption_at_589_nm_per_μm": 0, "efficiency_of_an_ideal_solar_cell_0.5_μm_thick_by_direct_absorption_percent": 5.9}, "structure": {"cell": {"a": 5.392, "b": 10.031, "c": 5.498, "beta": 93.49}, "sites": [["Sn", "2a", 0.0002, 0, 0.0042], ["Sn", "2a", 0.0592, 0.7475, 0.5074], ["Sn", "2a", 0.4724, 0.2474, 0.0554], ["Ge", "2a", 0.4535, 0.0237, 0.5594], ["O", "2a", 0.1711, 0.6674, 0.8574], ["O", "2a", 0.2388, 0.5762, 0.3614], ["O", "2a", 0.2818, 0.0888, 0.799], ["O", "2a", 0.3212, 0.094, 0.2869], ["O", "2a", 0.4235, 0.8492, 0.5583]], "relaxed_in": "r²SCAN", "starting_structure": "a calculated one from the Open Quantum Materials Database"}, "ground_state": {"method": "r²SCAN", "program": "dft", "energy_above_hull_meV_per_atom": 90, "magnetic_order": "none"}, "notes_on_the_results": {"notes": ["Every transition is moved up by 0.45 eV, which makes the least direct gap 2.64 eV, as in HSE06. The band gap in HSE06 is 2.32 eV, and without phonons nothing is absorbed between the two.", "The transition across r²SCAN's least direct gap, at a point near k = (0.1, 0.01, 0.31), is weak: its Kane energy 2|p|²/m is 0.05 eV, as a mean over polarisations. The first transition at that point whose mean Kane energy is 1 eV or more lies 0.95 eV higher.", "Some polarisation reaches 1 per μm at 2.78 eV, and at 2.99 eV all of them do, a spread of 0.20 eV. The first polarisation lies at 41° from a and the last along b, 90° apart.", "Up to 10 eV, the mean ε₂, smoothed, has peaks of 6.9 at 4.1 eV and 5.3 at 5.4 eV.", "The mean index rises by 0.1939 from 656 to 486 nm, for an Abbe number of 7.7, which doesn't count, since the crystal absorbs at or near those wavelengths.", "Sunlight (AM1.5G) offers 8.6 mA/cm² above the band gap of 2.32 eV, of which a film 500 nm thick on a mirror, with no reflection at its front, absorbs 3.2 by direct transitions. With only the radiative loss of a perfect absorber with that gap, a film's efficiency would be 5.9%. With so indirect a gap a real film also absorbs with a phonon's help, as silicon does, and could be far more efficient."]}, "run_times": {"this_property": ["HSE06 single point with band energies (18 atoms, 45 k-points, bands at 7 k-points): 56 s on 16 vCPUs (AMD EPYC).", "r²SCAN single point with independent-particle optics, 2 runs (18 atoms, 60 k-points): 44 s (1 k-point for the optics, 28 empty bands) and 9.8 min (61 empty bands) on 4 vCPUs (AMD EPYC).", "Together these used 57 vCPU-minutes."]}}